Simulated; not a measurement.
{"formula": "La3IrNSe", "space_group": "P2_1/m", "property": "orbital make-up of the electronic states", "method": {"name": "r²SCAN+rVV10, with Löwdin's projections of the states", "program": "our DFT code", "known_error": "In our tests on 61 crystals, our DFT code and VASP agreed within 0.05 eV on a centre and 1 point on a share nine times in ten, but another choice of orbitals often changes a share by 10 to 60% of itself, and typically moves a centre by 0.1 eV, or by 0.3 for an early metal's d and 0.7 for a metal's p."}, "notes": ["Our DFT code projects the states on free atoms' orbitals, made orthogonal by Löwdin's method, and our own script averages over energy, so counts and shares are approximate.", "A shell's centre is the mean energy of the middle 80% of its filled states, over all its element's atoms, and its marks are the means around their 10% and 90% points. Its count includes its share of the bonds, so a formally empty shell has one too.", "What a shell has below the lowest energy that is counted, as in the 2s bands of N, O and F, is left out, so its count can be short.", "Energies are from the Fermi level, and states are counted down to −12 eV. A shell may have gaps between its marks, so its centre is a mean and needn't be a level. Weight in a distant band can pull a mark far out, and the centre too.", "Densities of states are of both spins, and are converged to about 5%, except beside narrow peaks and in dips. Those at the Fermi level are averaged over about 0.1 eV, so beside a steep edge they take in its tail.", "The rest of the states lies in shells that aren't named, such as most elements' outer s, or in no orbital, as between the atoms. Most metals' empty p shells aren't projected on, so their neighbours' counts and shares take in part of that weight.", "The d shell of La is wide enough to take in part of the neighbours' states, so its weight in the filled states and at the Fermi level can be too high.", "The f shell of La is empty in the free atom, so its count is mixed in from other states, and its weight in the filled states and at the Fermi level depends much on the projection.", "These states are calculated without spin–orbit coupling, which would split Ir 5d and Se 4p."], "values": {"filled_shells": {"La 5d": {"electrons_per_atom": 1.8, "centre_eV": -2.88, "lower_mark_eV": -4.2, "upper_mark_eV": -0.9}, "La 4f": {"electrons_per_atom": 0.2, "centre_eV": -2.26, "lower_mark_eV": -3.3, "upper_mark_eV": -1.4}, "Ir 5d": {"electrons_per_atom": 8.1, "centre_eV": -2.41, "lower_mark_eV": -3.3, "upper_mark_eV": -1.8}, "N 2p": {"electrons_per_atom": 3.8, "centre_eV": -2.46, "lower_mark_eV": -3.4, "upper_mark_eV": -1.7}, "Se 4p": {"electrons_per_atom": 4.6, "centre_eV": -3.48, "lower_mark_eV": -4.2, "upper_mark_eV": -2.1}}, "states_at_the_fermi_level_per_eV_per_atom": 0.47, "mean_states_per_eV_per_atom_in_ranges_from_the_fermi_level": {"−1.5 to 0 eV": 0.12, "−0.3 to 0 eV": 0.35, "0 to 0.3 eV": 0.44, "0 to 1.5 eV": 0.63}, "shares_at_the_fermi_level_percent": {"La 5d": 62, "La 4f": 4, "Ir 5d": 4, "Se 4p": 3, "N 2p": 3, "the rest": 23}, "states_at_the_fermi_level_per_eV_per_atom_of_its_element": {"La 5d": 0.59, "La 4f": 0.041, "Ir 5d": 0.1, "N 2p": 0.09, "Se 4p": 0.092}}, "structure": {"cell": {"a": 8.819, "b": 4.112, "c": 9.366, "beta": 100.17}, "sites": [["La", "2e", 0.0809, 0.25, 0.3558], ["La", "2e", 0.3286, 0.25, 0.9921], ["La", "2e", 0.619, 0.25, 0.3445], ["Ir", "2e", 0.1497, 0.25, 0.6566], ["N", "2e", 0.5873, 0.25, 0.1002], ["Se", "2e", 0.6669, 0.25, 0.7087]], "relaxed_in": "r²SCAN+rVV10", "starting_structure": "a calculated one from the Alexandria database"}, "ground_state": {"method": "r²SCAN+rVV10", "program": "our DFT code", "energy_above_hull_meV_per_atom": 123, "magnetic_order": "none"}, "notes_on_the_results": {"notes": ["Within 1.5 eV of the Fermi level the density of states, per eV and atom and averaged over about 0.1 eV, is highest (1.06) at +1.45 eV. Unaveraged, it is under 0.002, as in a gap or a very light band, from about −1.38 to −0.73 eV."]}, "run_times": {"this_property": ["Our DFT code, r²SCAN+rVV10 single point with density of states (12 atoms, 144 k-points, 896-point k-mesh for the density of states): 54 s on 16 vCPUs (AMD EPYC)."]}}